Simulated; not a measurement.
{"formula": "MgCoRuO6", "space_group": "P-31c", "property": "magnetocrystalline anisotropy and orbital moments", "method": {"name": "r²SCAN with spin–orbit coupling, by second variation with a local stand-in for r²SCAN's exchange–correlation kernel in the spins' response", "program": "dft", "known_error": "On 20 ferromagnetic metals in our tests, given their measured structures and orders, it had the measured easy direction for 15 and the anisotropy constant within a factor of two for 10, but another order can reverse its sign."}, "notes": ["These values belong to the calculated collinear order, which may well not be the real one, and another order would have others.", "The finest k-mesh has 2,560 points, with 107 empty bands and a smearing of 0.1 eV.", "The remaining notes are on the crystal's structure and ground state.", "r²SCAN+U can choose the wrong magnetic order, or give one to a crystal that really has none."], "caution": "The crystal's structure or ground state is in some doubt; see the notes after the results.", "values": {"anisotropy_constant_MJ_per_m3": null}, "structure": {"cell": {"a": 4.884, "c": 8.828}, "sites": [["Mg", "2b", 0, 0, 0], ["Co", "2c", "1/3", "2/3", 0.25], ["Ru", "2d", "2/3", "1/3", 0.25], ["O", "12i", 0.0017, 0.3569, 0.1339]], "relaxed_in": "r²SCAN+U (U = 2.3 eV on Co)", "starting_structure": "a calculated one from the Alexandria database"}, "ground_state": {"method": "r²SCAN+U", "program": "dft", "energy_above_hull_meV_per_atom": 122, "magnetic_order": "ferromagnetic"}, "notes_on_the_results": {"notes": ["None of the figures below is given as a value, since it is an oxide or a halide that comes out as a metal, which is often false and then spoils the anisotropy.", "Spin–orbit coupling is added to the collinear state by second variation. In r²SCAN the spin moments within atomic spheres are Co −0.41, Ru 0.95 μB. Some of those are much larger than the ground state's, so what follows is for another magnetic state than the ground state's values are. This calculation leaves out the U, so its moments and gap differ from the ground state's. The net spin moment gives μ₀M = 0.13 T. The magnetic atoms are taken to be those of Ru.", "The spins come out lying in the plane at right angles to c. Along c they cost 0.023 meV per magnetic atom more, so K = −0.040 MJ/m³, to within about 0.150 from the k-points and their smearing.", "Orbital moments within atomic spheres, in second variation, with the spins along c and then along [1 −1 0], and positive where parallel to the atom's spin: Co 0.018 and 0.046; Ru −0.028 and −0.039; O 0.000 and −0.002 μB.", "The remaining notes are on the crystal's structure and ground state.", "The Ru ions lie on a symmetry axis and, by a rough count from the net moment, may have their d level partly filled. Uniform strains that split it led to no clearly lower state, but no run started from a Jahn–Teller distortion that alternates from ion to ion. So r²SCAN+U could have missed a gap that needs such a distortion, or an order of the orbitals or charges.", "The crystal comes out as a metal with its U, which suits insulators: a U favours moments, and an order of charges or orbitals that would open a gap can be missed.", "The ground state leaves out spin–orbit coupling, which is strong on Ru, and can change or remove the moments, and with them the order and any gap."]}, "run_times": {"this_property": ["r²SCAN single point with force-theorem magnetic anisotropy, 2 runs (18 atoms, 320 k-points, spin-polarised): 43 s and 2.2 min (2,560-point k-mesh for the non-self-consistent bands) on 16 vCPUs (AMD EPYC).", "pymatgen, Ewald sums of magnetic dipoles: 1 s on 4 vCPUs (AMD EPYC).", "Together these used 47 vCPU-minutes."]}}